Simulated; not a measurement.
{"material": "amorphous SiO₂/largely crystalline HfO₂ with an oxide layer of 75% Mo and 25% Ta", "family": "dipole layers between amorphous silica and largely crystalline hafnia", "design": {"dopant": "Ta", "codopant": "Mo", "share": 75}, "added_cations_1e14_per_cm2": {"Mo": 5.44, "Ta": 1.81}, "method": "Learned potentials made this structure. NEP89 quenched the two films, and PET-MAD relaxed them, and then, with every mass set to 25 u, melted the middle of the stack at 5000 K, held it at 3200 K for 4.5 ps, cooled it to 1400 K in 9 ps and then to 100 K, and relaxed it. r²SCAN at 500 eV (PAW, Γ point, dipole correction) then relaxed it for up to 12 steps, towards 0.12 eV/Å. Atoms tagged 0 stayed where the potentials put them, and those tagged 2 moved as one body. The undoped stacks' and crystalline oxides' values were calculated beforehand in the DFT code, with the same PAW files. A threshold shift is the vacuum step of a blank, which is the same stack with a layer of HfO₂, less this stack's.", "check_against_measurements": "This method missed its check: for six elements, differences between mean shifts were 0.32 V off, where 0.25 was allowed and predicting no change gives 0.44. That supports a large change's direction, and not its size. The other quantities are unchecked. No measured shift was compared for Mo.", "limits": "There is no silicon channel, gate metal or fixed charge, and the layer was put at the interface by hand. The potentials have no explicit long-range electrostatics. PET-MAD's energies favour large dipoles more than r²SCAN's do, so it probably exaggerates differences between layers. The slab's free faces can set its gap. The melt's height is fixed by an assumed volume for each oxide, which the added thickness mostly repeats.", "note": "This is one small glass. Its step scatters from glass to glass by 0.6 to 1.2 V, depending on the layer, so only the mean of many is a prediction. A state's shares are as the DFT code divides it among the atoms, and another division would give other shares.", "zero_of_the_shifts": "The blank only adds HfO₂ to HfO₂, which should shift nothing, yet its vacuum step lies 0.26 ± 0.05 V from that of the stack with no layer, for an unknown cause. So the zero of these shifts is unsure by about that much, and those from the blank were mostly more negative than the measured ones.", "threshold_shift_of_all_cells_V": {"mean": -0.42, "standard_error": 0.08, "cells": 127, "mean_from_the_stack_with_no_layer": -0.156}, "r2SCAN": {"vacuum_step_hafnia_less_silica_eV": -0.29, "slab_gap_eV": 2.137, "highest_filled_state_shares": {"O": 0.94, "Si": 0.0, "Hf": 0.05, "Ta": 0.0, "Mo": 0.01}, "lowest_empty_state_shares": {"O": 0.37, "Si": 0.0, "Hf": 0.05, "Ta": 0.0, "Mo": 0.58}, "threshold_shift_V": -0.257, "largest_force_left_eV_per_angstrom": 0.395, "dopants": {"Mo": {"effective_coordination_number": 4.27, "oxygen_bond_angstrom": 1.806, "share_of_its_oxygens_on_Si": 0.07, "share_of_its_oxygens_on_Hf": 0.67}, "Ta": {"effective_coordination_number": 5.62, "oxygen_bond_angstrom": 1.97, "share_of_its_oxygens_on_Si": 0.2, "share_of_its_oxygens_on_Hf": 0.4}}, "Si_O_Si_bridges": 45, "oxygens_on_one_Si": 6, "O_O_bonds": 0}, "structure_from_the_learned_potentials": {"cell_angstrom": [10.5, 10.5, 31.0], "elements": "O O Si Si O O O O O Si O O O Si Si Si O O Si O Si O O Si O Si O Si O O O O O O O Si Si O Si O Si Si Si O O O Si Si O Si O O O O Si O O Si O O O O O O Si O O O O O Si O Hf O O O O Hf Hf Hf O O O O O Hf O Hf O Hf O O O O Hf Hf O O Hf O O O Hf Hf Hf O O O O Hf O O Hf O O Hf Hf O O O O O O O O Hf O Hf O O O O Hf O O O Hf Hf O Hf O O Hf O O Ta O O Mo Mo O O O O O O O Ta O O O O O Mo Mo O O O Mo O Mo O O O O", "tags": "0101110001010011111010110011101101100000001000010100000110111011010100112212122211112121211122221212111212221122211211221221111211121221222112121111111111111111111111111111111", "positions_angstrom": [[4.548, 9.423, 6.485], [9.834, 3.466, 9.576], [1.286, 8.733, 9.094], [0.665, 2.593, 9.91], [4.058, 2.245, 14.256], [3.175, 0.543, 10.508], [8.358, 1.677, 8.655], [8.595, 7.397, 7.948], [8.01, 4.345, 7.76], [4.442, 6.208, 10.458], [7.079, 8.586, 5.995], [0.656, 1.513, 11.107], [4.397, 6.359, 8.872], [4.321, 5.8, 7.375], [5.784, 7.856, 12.439], [0.86, 0.482, 14.135], [8.891, 8.533, 10.314], [8.052, 4.642, 12.132], [9.33, 5.54, 11.646], [0.946, 1.65, 8.637], [9.381, 7.312, 9.344], [2.76, 8.645, 8.406], [5.84, 1.224, 9.85], [4.155, 3.139, 12.908], [8.089, 6.135, 5.769], [7.242, 4.876, 6.416], [6.37, 6.449, 12.98], [4.266, 1.658, 10.026], [7.053, 8.791, 12.153], [6.336, 0.711, 5.513], [4.888, 7.631, 11.106], [2.952, 5.859, 11.032], [6.229, 2.314, 7.552], [3.841, 5.866, 14.251], [2.715, 3.955, 12.766], [0.662, 1.818, 7.026], [0.393, 9.435, 6.419], [3.767, 2.085, 8.487], [6.037, 2.273, 5.955], [2.039, 2.406, 6.45], [8.977, 3.139, 8.224], [6.831, 1.205, 8.553], [1.744, 0.293, 11.24], [0.237, 0.528, 6.12], [6.647, 10.227, 7.932], [4.456, 2.57, 5.814], [3.451, 2.866, 7.069], [8.63, 8.525, 11.905], [1.895, 8.942, 5.977], [1.952, 4.665, 11.521], [9.952, 2.892, 6.941], [6.951, 3.549, 5.443], [3.434, 4.455, 7.352], [9.718, 8.455, 5.826], [8.378, 7.651, 6.361], [4.312, 2.572, 11.372], [1.825, 3.67, 10.238], [3.227, 8.516, 6.832], [9.492, 9.445, 12.861], [0.373, 5.053, 11.902], [1.777, 0.101, 12.835], [3.613, 6.975, 6.505], [5.578, 3.933, 13.113], [5.639, 5.159, 10.842], [6.135, 9.835, 6.434], [8.996, 5.947, 10.119], [0.512, 7.299, 9.27], [9.236, 7.004, 12.481], [0.296, 9.447, 8.032], [5.799, 5.492, 6.809], [6.439, 4.988, 12.268], [1.245, 9.431, 10.531], [1.517, 0.205, 24.027], [5.351, 8.959, 23.548], [1.801, 9.09, 20.263], [0.148, 0.209, 25.5], [6.568, 0.223, 21.928], [9.354, 1.954, 25.128], [1.516, 7.205, 24.026], [9.354, 8.953, 25.13], [6.417, 1.514, 19.769], [3.514, 10.395, 18.879], [4.091, 0.005, 21.532], [9.69, 4.89, 17.54], [5.397, 7.208, 25.506], [2.438, 7.019, 20.058], [8.208, 0.204, 25.556], [5.174, 5.599, 21.339], [2.628, 1.955, 23.744], [10.389, 5.208, 21.428], [1.77, 7.484, 13.307], [6.909, 8.916, 20.02], [0.149, 7.208, 25.501], [8.208, 3.705, 25.554], [4.101, 8.953, 25.131], [6.765, 7.205, 24.032], [2.034, 5.578, 18.153], [0.101, 5.461, 23.543], [10.391, 7.85, 14.228], [7.876, 1.955, 23.744], [5.732, 4.585, 16.515], [3.38, 2.174, 20.487], [2.615, 3.862, 19.013], [1.516, 3.705, 24.027], [5.473, 8.87, 21.473], [8.208, 7.204, 25.557], [5.397, 0.207, 25.505], [7.877, 5.456, 23.743], [0.425, 3.69, 19.561], [5.288, 1.905, 21.314], [7.879, 8.954, 23.744], [5.397, 3.707, 25.506], [4.1, 5.454, 25.132], [0.201, 6.66, 15.694], [9.232, 3.556, 21.756], [4.101, 1.954, 25.133], [7.907, 0.211, 20.287], [6.514, 7.135, 21.958], [0.102, 8.959, 23.544], [5.35, 5.46, 23.549], [0.664, 9.564, 14.933], [0.148, 3.706, 25.499], [2.956, 3.706, 25.554], [8.706, 7.271, 18.391], [3.396, 7.93, 18.523], [10.436, 2.087, 21.397], [9.209, 1.68, 19.464], [6.766, 0.204, 24.033], [9.636, 9.609, 19.559], [1.267, 3.735, 21.912], [6.238, 6.19, 19.677], [2.956, 0.204, 25.555], [10.47, 0.193, 18.087], [0.101, 1.96, 23.542], [2.63, 8.955, 23.74], [3.839, 10.285, 16.074], [9.353, 5.455, 25.129], [6.765, 3.705, 24.032], [5.35, 1.96, 23.548], [0.275, 6.633, 17.696], [4.06, 7.486, 21.271], [2.955, 7.205, 25.554], [0.038, 9.008, 21.4], [2.628, 5.455, 23.742], [9.025, 7.601, 21.295], [2.753, 9.228, 17.33], [1.761, 0.422, 17.192], [0.462, 6.467, 19.782], [5.872, 3.328, 17.62], [9.542, 3.302, 18.299], [5.236, 1.917, 16.771], [1.169, 1.216, 19.63], [10.33, 2.273, 17.177], [7.112, 0.35, 14.602], [4.768, 3.774, 18.964], [2.953, 7.836, 15.911], [8.632, 5.329, 20.174], [3.278, 1.601, 15.94], [5.946, 3.758, 21.754], [3.326, 5.196, 20.498], [7.696, 3.226, 17.971], [8.953, 0.099, 16.723], [1.362, 0.312, 21.934], [2.652, 0.353, 20.365], [8.655, 10.305, 14.945], [1.235, 7.185, 21.939], [0.866, 8.656, 17.665], [2.832, 2.888, 17.273], [7.91, 6.936, 19.924], [4.72, 8.452, 13.536], [3.305, 7.443, 14.222], [8.58, 8.487, 15.025], [9.3, 0.299, 21.747], [1.683, 1.603, 14.922], [9.823, 1.076, 14.139]]}, "structure_after_r2SCAN": {"cell_angstrom": [10.5, 10.5, 31.0], "elements": "O O Si Si O O O O O Si O O O Si Si Si O O Si O Si O O Si O Si O Si O O O O O O O Si Si O Si O Si Si Si O O O Si Si O Si O O O O Si O O Si O O O O O O Si O O O O O Si O Hf O O O O Hf Hf Hf O O O O O Hf O Hf O Hf O O O O Hf Hf O O Hf O O O Hf Hf Hf O O O O Hf O O Hf O O Hf Hf O O O O O O O O Hf O Hf O O O O Hf O O O Hf Hf O Hf O O Hf O O Ta O O Mo Mo O O O O O O O Ta O O O O O Mo Mo O O O Mo O Mo O O O O", "tags": "0101110001010011111010110011101101100000001000010100000110111011010100112212122211112121211122221212111212221122211211221221111211121221222112121111111111111111111111111111111", "positions_angstrom": [[4.548, 9.423, 6.485], [9.839, 3.468, 9.569], [1.286, 8.733, 9.094], [0.686, 2.62, 9.905], [4.17, 2.281, 14.145], [3.227, 0.56, 10.503], [8.358, 1.677, 8.655], [8.595, 7.397, 7.948], [8.01, 4.345, 7.76], [4.499, 6.263, 10.455], [7.079, 8.586, 5.995], [0.717, 1.544, 11.1], [4.397, 6.359, 8.872], [4.321, 5.8, 7.375], [5.834, 7.941, 12.406], [1.032, 0.692, 14.116], [8.911, 8.585, 10.284], [8.116, 4.73, 12.185], [9.378, 5.639, 11.687], [0.946, 1.65, 8.637], [9.38, 7.336, 9.348], [2.76, 8.645, 8.406], [5.858, 1.236, 9.852], [4.205, 3.211, 12.849], [8.089, 6.135, 5.769], [7.242, 4.876, 6.416], [6.413, 6.539, 12.954], [4.29, 1.685, 10.015], [7.107, 8.879, 12.136], [6.336, 0.711, 5.513], [4.946, 7.701, 11.068], [3.012, 5.913, 11.034], [6.229, 2.314, 7.552], [3.875, 5.986, 14.437], [2.76, 4.025, 12.745], [0.662, 1.818, 7.026], [0.393, 9.435, 6.419], [3.767, 2.085, 8.487], [6.037, 2.273, 5.955], [2.039, 2.406, 6.45], [8.977, 3.139, 8.224], [6.831, 1.205, 8.553], [1.796, 0.318, 11.233], [0.237, 0.528, 6.12], [6.647, 10.227, 7.932], [4.456, 2.57, 5.814], [3.451, 2.866, 7.069], [8.688, 8.635, 11.885], [1.895, 8.942, 5.977], [1.989, 4.73, 11.509], [9.952, 2.892, 6.941], [6.951, 3.549, 5.443], [3.434, 4.455, 7.352], [9.718, 8.455, 5.826], [8.378, 7.651, 6.361], [4.33, 2.676, 11.294], [1.817, 3.732, 10.227], [3.227, 8.516, 6.832], [9.582, 9.598, 12.766], [0.425, 5.154, 11.91], [1.902, 0.176, 12.826], [3.613, 6.975, 6.505], [5.612, 4.026, 13.063], [5.73, 5.246, 10.814], [6.135, 9.835, 6.434], [8.997, 5.993, 10.155], [0.512, 7.299, 9.27], [9.295, 7.125, 12.484], [0.296, 9.447, 8.032], [5.799, 5.492, 6.809], [6.503, 5.075, 12.26], [1.283, 9.453, 10.525], [1.797, 0.944, 24.111], [5.632, 9.698, 23.632], [2.004, 9.689, 20.391], [0.429, 0.948, 25.584], [6.82, 0.928, 22.022], [9.634, 2.694, 25.212], [1.797, 7.944, 24.11], [9.634, 9.692, 25.214], [6.555, 2.139, 19.853], [3.744, 10.867, 18.912], [4.32, 0.631, 21.505], [9.838, 5.316, 17.758], [5.677, 7.947, 25.59], [2.708, 7.682, 20.364], [8.489, 0.944, 25.64], [5.47, 6.293, 21.379], [2.909, 2.694, 23.828], [10.579, 6.045, 21.579], [1.864, 7.606, 13.386], [7.186, 9.617, 20.125], [0.43, 7.947, 25.585], [8.489, 4.445, 25.638], [4.382, 9.693, 25.215], [7.046, 7.944, 24.116], [2.206, 5.87, 17.735], [0.382, 6.2, 23.627], [10.464, 8.066, 14.224], [8.157, 2.694, 23.828], [6.386, 5.073, 16.104], [3.583, 2.795, 20.39], [2.953, 4.457, 18.843], [1.797, 4.444, 24.111], [5.718, 9.58, 21.574], [8.488, 7.943, 25.641], [5.678, 0.946, 25.589], [8.158, 6.195, 23.827], [0.882, 3.998, 19.447], [5.456, 2.538, 21.386], [8.16, 9.694, 23.828], [5.678, 4.446, 25.59], [4.381, 6.194, 25.216], [0.26, 6.979, 15.735], [9.517, 4.344, 21.947], [4.382, 2.693, 25.217], [8.13, 0.947, 20.384], [6.824, 7.851, 22.019], [0.383, 9.699, 23.628], [5.631, 6.199, 23.633], [0.72, 9.791, 14.923], [0.429, 4.446, 25.583], [3.237, 4.445, 25.638], [9.011, 7.87, 18.476], [3.633, 8.319, 18.676], [10.7, 2.912, 21.493], [9.276, 2.678, 19.889], [7.046, 0.943, 24.117], [9.805, 10.384, 19.556], [1.518, 4.532, 21.958], [6.476, 6.947, 19.704], [3.237, 0.944, 25.639], [10.74, 0.365, 17.86], [0.382, 2.699, 23.626], [2.91, 9.695, 23.824], [4.287, 10.607, 16.241], [9.633, 6.194, 25.213], [7.046, 4.445, 24.116], [5.631, 2.7, 23.632], [0.552, 6.955, 17.718], [4.33, 8.118, 21.512], [3.236, 7.944, 25.638], [0.26, 9.806, 21.48], [2.909, 6.195, 23.826], [9.414, 8.306, 21.319], [3.129, 9.58, 17.404], [2.078, 0.698, 17.073], [0.92, 6.81, 19.812], [6.236, 3.872, 17.274], [9.817, 3.658, 18.38], [5.452, 2.491, 16.49], [1.323, 1.534, 19.442], [10.497, 2.494, 17.281], [7.286, 0.663, 14.482], [5.042, 4.468, 18.465], [3.146, 8.211, 15.937], [8.798, 6.085, 20.41], [3.497, 1.86, 15.963], [6.104, 4.425, 21.753], [3.716, 5.851, 20.351], [7.974, 3.494, 17.799], [9.142, 0.38, 16.613], [1.655, 1.122, 21.949], [2.829, 1.027, 20.299], [8.806, 10.571, 14.838], [1.45, 7.849, 22.042], [1.161, 9.0, 17.708], [3.047, 3.162, 17.24], [8.143, 7.673, 19.984], [4.774, 8.531, 13.503], [3.392, 7.577, 14.306], [8.655, 8.763, 14.955], [9.565, 1.0, 21.823], [1.867, 1.788, 14.897], [10.004, 1.3, 14.006]]}, "run_times": ["melt and quench of 2 cells with the learned potential PET-MAD, 64 runs (175 atoms): 2,414 to 6,155 s each on 4 vCPUs (AMD EPYC, Intel Xeon).", "r²SCAN relaxation, 128 runs (175 atoms): 132 to 1,248 s each on 16 vCPUs (AMD EPYC, Intel Xeon).", "HSE06 single point, 4 runs (175 atoms): 655 to 1,782 s each on 16 vCPUs (AMD EPYC, Intel Xeon)."]}